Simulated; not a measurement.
{"formula": "Zn(C2NF3)2(AsF6)2", "space_group": "P2_1/c", "property": "band gap", "method": {"name": "HSE06, without phonons or spin–orbit coupling, but for the values that name the coupling", "program": "dft"}, "notes": ["Coordinates of k are in the reciprocal axes of the conventional cell."], "structure": {"cell": {"a": 10.945, "b": 6.428, "c": 10.304, "beta": 103.04}, "sites": [["Zn", "2a", 0, 0, 0], ["C", "4e", 0.2604, 0.2073, 0.0823], ["C", "4e", 0.3954, 0.2395, 0.6378], ["As", "4e", 0.1912, 0.7544, 0.2989], ["N", "4e", 0.1594, 0.1581, 0.0385], ["F", "4e", 0.0546, 0.688, 0.3583], ["F", "4e", 0.0869, 0.7227, 0.6384], ["F", "4e", 0.1628, 0.4887, 0.8278], ["F", "4e", 0.2065, 0.4951, 0.263], ["F", "4e", 0.2823, 0.7233, 0.4562], ["F", "4e", 0.3165, 0.6786, 0.7326], ["F", "4e", 0.4189, 0.0513, 0.5976], ["F", "4e", 0.4193, 0.2461, 0.7695], ["F", "4e", 0.4655, 0.1217, 0.093]], "relaxed_in": "r²SCAN+rVV10", "starting_structure": "a calculated one from the Materials Cloud three-dimensional crystals database, as copied in the data set Massive Atomic Diversity"}, "values": {"band_gap_eV": 8.18, "gap_type": "indirect, but nearly direct", "valence_top_at": "zone-boundary point k = (0.5, 0.5, −0.5)", "conduction_bottom_at": "Γ", "least_direct_gap_eV": 8.2, "least_direct_gap_at": "Γ", "band_gap_with_spin_orbit_eV": 8.18}, "ground_state": {"method": "r²SCAN+rVV10", "program": "dft", "energy_above_hull_meV_per_atom": 150, "band_gap_eV": 6.45, "magnetic_order": "none"}, "notes_on_the_results": {"notes": ["Spin–orbit coupling doesn't change the gap in r²SCAN on this structure, and so is taken not to change HSE06's."], "on_the_method": {"known_error": "In our tests on 19 halides to which it gave over 6 eV, HSE06 was 2 eV narrower than the measured gap on average."}}, "run_times": {"this_property": ["HSE06 single point with band energies (54 atoms, 12 k-points, bands at 6 k-points): 45 s on 32 vCPUs (AMD EPYC).", "r²SCAN single point, 2 runs (54 atoms): 9 s (18 k-points) and 17 s (54 k-points) on 16 vCPUs (AMD EPYC).", "r²SCAN single point with band energies, 2 runs (54 atoms, 18 k-points): 19 s (bands at 22 k-points) and 23 s (bands at 46 k-points) on 16 vCPUs (AMD EPYC).", "r²SCAN+SOC single point with band energies (54 atoms, 18 k-points, with a search for the band edges over many further k-points): 48 s on 16 vCPUs (AMD EPYC).", "Together these used 55 vCPU-minutes.", "Of these, the runs added for a study of the band edges with spin–orbit coupling (methods run: r²SCAN, r²SCAN+SOC) used 31 vCPU-minutes.", "A calculation may also rest on runs that weren't added for it."]}}